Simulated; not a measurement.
{"formula": "BaNiIrO6", "space_group": "P312", "property": "dielectric response", "method": {"name": "r²SCAN+U (U = 2.4 eV on Ni) finite displacements for the vibrations and the Born charges, by forces and Berry phases, and HSE06 perturbation theory for the electronic permittivity, at 0 K, in its magnetic order and averaged over that order's domains", "program": "dft", "known_error": "In our tests of this method on magnetic insulators in which HSE06 gave a value, most of them with a U, the electronic permittivity was typically 5% from the measured one (12 crystals, whose mean errors reached 10%), and the static one typically 7% (15, many measured at room temperature, whose mean errors reached 21%), but no tested crystal had a moment on a 4d or 5d metal."}, "notes": ["Perturbation theory here doesn't take r²SCAN with spin, so the electronic permittivity is HSE06's, on the same structure.", "The indices and the reflectance, at normal incidence, hold well below the gap and above the vibrations, and the polarisability is by Clausius and Mossotti's relation. A single permittivity is a mean over directions, and the single index and the reflectance follow from the mean electronic permittivity. The principal indices are listed lowest first, and the birefringence is their spread.", "Tensors have x along a and y in the plane of a and b, and a Born tensor is that of the atom at its site's listed position, with a row for each direction of the field.", "The listed frequencies are harmonic, at Γ and transverse, with each degenerate set given once. Stability away from Γ wasn't calculated.", "The static permittivity is for a cell that keeps its shape, so it leaves out any part from a piezoelectric strain.", "The values leave out spin–orbit coupling.", "The remaining notes are on the crystal's structure and ground state.", "The magnetic orders were compared without spin–orbit coupling, which is strong on Ir, and can change which is lowest.", "r²SCAN+U can choose the wrong magnetic order, or give one to a crystal that really has none."], "caution": "Some of these results are doubtful; see the notes after them.", "values": {"static_permittivity": 14.1, "electronic_permittivity": 6.66, "ionic_permittivity": 7.47, "refractive_index": 2.58, "principal_refractive_indices": [1.956, 2.843, 2.843], "birefringence": 0.887, "reflectance_below_the_gap": 0.195, "electronic_polarisability_Å3_per_formula_unit": 19.9, "static_permittivity_tensor": [[15.9, 0, 0], [0, 15.9, 0], [0, 0, 10.6]], "electronic_permittivity_tensor": [[8.08, 0, 0], [0, 8.08, 0], [0, 0, 3.83]], "born_charges_e": [{"site": "Ba", "mean": 3.15, "tensor": [[2.45, 0, 0], [0, 2.45, 0], [0, 0, 4.56]]}, {"site": "Ni", "mean": 3.32, "tensor": [[4.65, 0, 0], [0, 4.65, 0], [0, 0, 0.66]]}, {"site": "Ir", "mean": 5.46, "tensor": [[6.81, 0, 0], [0, 6.81, 0], [0, 0, 2.77]]}, {"site": "O", "mean": -1.99, "tensor": [[-1.09, 0.48, 0.58], [-0.25, -3.55, 0.43], [0.55, 0.22, -1.33]]}], "infrared_active_frequencies_cm-1": [87, 117, 186, 231, 269, 302, 345, 514, 517, 534, 573, 614, 635], "permittivity_that_each_adds": [1.9, 1.86, 0.01, 0.05, 0.16, 0.22, 0.02, 2.14, 0.58, 0.0, 0.05, 0.24, 0.23], "other_optical_frequencies_cm-1": [316, 585, 717], "highest_polar_longitudinal_frequency_cm-1": 681}, "structure": {"cell": {"a": 5.035, "c": 5.815}, "sites": [["Ba", "1a", 0, 0, 0], ["Ni", "1d", "1/3", "2/3", 0.5], ["Ir", "1f", "2/3", "1/3", 0.5], ["O", "6l", 0.3713, -0.0082, 0.6799]], "relaxed_in": "r²SCAN+U (U = 2.4 eV on Ni)", "starting_structure": "a calculated one from the Alexandria database"}, "ground_state": {"method": "r²SCAN+U", "program": "dft", "energy_above_hull_meV_per_atom": 64, "magnetic_order": "antiferromagnetic"}, "notes_on_the_results": {"notes": ["Of the 7.47 that the ions add to the mean permittivity, 2.14 comes from the vibration at 514 cm⁻¹ (kinetic energy 82% O and 15% Ni), 1.90 from that at 87 cm⁻¹ (71% Ba and 16% Ir) and 1.86 from that at 117 cm⁻¹ (61% Ba and 27% O). The polar vibrations' mean frequency, weighted by what each adds and taken over inverse squares, is 135 cm⁻¹.", "The lowest optical vibration's kinetic energy is 71% Ba and 16% Ir, and the highest one's 100% O.", "Where the gap without exact exchange is narrow or closed, as it is here, HSE06's electronic permittivity can be far off.", "For comparison, the crystal was relaxed again and calculated wholly in PBEsol, with a U of 2.5 eV on Ir and 6.2 eV on Ni. Its volume there is 1.3% smaller. Its gap on the k-mesh is then 0.40 eV. That gives a mean electronic permittivity of 10.14 and a static one of 17.4, with the lowest vibration at 86 cm⁻¹. That relaxation, and any run in PBEsol with phonons or Berry phases, count in this record's times, but not in its values.", "The remaining notes are on the crystal's structure and ground state.", "In its magnetic order, a distortion shifts atoms by up to 0.01 Å, which is averaged out in the structure that is given.", "The crystal has moments on Ir, which has no U, and in our tests on such compounds the gap in r²SCAN+U was typically a third of HSE06's."]}, "run_times": {"this_property": ["r²SCAN+U finite-difference Γ-point phonons with their ground state (36 atoms, 72 k-points, spin-polarised): 77 min on 16 vCPUs (Intel Xeon).", "r²SCAN+U single point with Berry-phase polarisation, 55 runs (36 atoms, 100 k-points, spin-polarised): 68 s to 7.1 min each on 16 vCPUs, summing to 3.6 h.", "HSE06 single point (36 atoms, 18 k-points, spin-polarised): 77 s on 16 vCPUs (AMD EPYC).", "HSE06 DFPT permittivity and Born charges with their ground state (36 atoms, 18 k-points, further k-points of its own for the field's response, spin-polarised): 21 min on 32 vCPUs (Intel Xeon).", "PBEsol+U single point, 6 runs (36 atoms, 18 k-points, spin-polarised): 26 to 46 s each on 4 vCPUs (AMD EPYC), summing to 3.5 min.", "PBEsol+U single point, 2 runs (36 atoms, spin-polarised): 46 s (72 k-points) and 65 s (96 k-points) on 16 vCPUs (AMD EPYC).", "PBEsol+U search for the lowest filling of the orbitals (36 atoms, 9 k-points, spin-polarised, light settings): 1.9 min on 4 vCPUs (AMD EPYC).", "PBEsol+U relaxation (36 atoms, 45 k-points, spin-polarised, 5 steps): 37 s on 16 vCPUs (AMD EPYC).", "PBEsol+U single point with band energies, 2 runs (36 atoms, 72 k-points, spin-polarised): 64 s (bands at 17 k-points) and 3.0 min (bands at 107 k-points) on 16 vCPUs (AMD EPYC).", "PBEsol+U DFPT Γ-point phonons, permittivity and Born charges with their ground state (36 atoms, 72 k-points, further k-points of its own for the field's response, spin-polarised): 78 min on 16 vCPUs (Intel Xeon).", "Together these used 113 vCPU-hours."]}}